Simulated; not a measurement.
{"property": "adsorption energy", "adsorbate": "O3", "adsorbate_name": "ozone", "adsorbate_formula": "O3", "surface": "bare tetragonal W₂N(001), of the β-Mo₂N type", "series": ["Adsorption of oxidants on bare tetragonal W₂N(001), of the β-Mo₂N type, changing the oxidant", "Adsorption of O3 on the bare (100) faces of cubic nitrides and carbides, changing the compound"], "definition": "The energy of the slab with one adsorbate, less those of the relaxed clean slab and the free adsorbate, so that a negative one means binding. It has no zero-point, thermal or spin–orbit term.", "method": "Plane-wave PAW DFT, with a dipole correction and Gaussian smearing of 0.2 eV, extrapolated to none. r²SCAN+rVV10 relaxed the slabs at a cutoff of 570 eV with a shifted 2×2 mesh, and their energies are single points with a Γ-centred 3×3 mesh. rev-vdW-DF2 and vdW-DF2 each relaxed the lowest structure and its references again, with no search of its own (so a looser form may be lower in it) and with the slab scaled to its own lattice, at 510 eV (570 for vdW-DF2). The free adsorbate is in a box, at Γ with 0.01 eV of smearing. The DFT code's cutoffs are the middle of a smooth edge, and its single points have its search for lower electronic states. The slab's runs have no spin.", "slab": "The slab was cut from the bulk crystal, with 4 atomic layers. The lowest 2 are held at the bulk's places. The best arrangements from annealing with the learned potential PET-MAD-S were at most 0.01 eV lower in DFT. Its cell has 64 W and 32 N, and one adsorbate on one side, which is 0.68 per nm².", "search": "The learned potential PET-MAD with D3 and another learned potential proposed poses from 208 starts and 24 further moves. DFT took a few steps in 11 trials, and went on to relax 3. The search was for the whole molecule, and didn't look for its reactions, whose products may lie much lower. Starts were put in contact, so a barrier may lie between the gas and a structure here.", "known_errors": "Against 5 measured energies of small molecules on RuO₂, IrO₂ and TiN, r²SCAN+rVV10 failed our check. It missed them by 0.47 eV on average (41% of their mean), mostly binding too strongly. The other methods' errors in the energies were 31% in rev-vdW-DF2, 17% in vdW-DF2 and 36% in RPBE. Against the RPA on its own structures, on Cu, Ru, Mo and TiN, r²SCAN+rVV10 bound molecules more strongly by 0.42 eV on average (44%, in 38 cases), and atoms and radicals by 0.45 eV (12%, in 17). rev-vdW-DF2 did so by 21% and 13%. In 70 random cases, two searches that were at least as thorough as this one differed by over 0.05 eV in five (by up to 1.2 eV, or about 50%), and in a sixth only one of them found a minimum with the molecule whole. So a lower structure is missed in a few per cent or more. In 25 cases, 1.3 to 2 times the area moved the energy by 0.02 eV on average (1%), and 0.19 at most. On ten metallic faces two more held layers moved CO's and O's energies by 0.06 eV on average (2%), and by 0.13 at most.", "notes": ["This ordered crystal is a model of the cubic phase, whose N atoms are disordered.", "The energies here count from a higher, metastable form."], "adsorption_energy_eV": {"r²SCAN+rVV10": -5.77, "rev-vdW-DF2": -5.19, "vdW-DF2": null}, "why_null": {"vdW-DF2": "The slab doesn't keep its form in that functional, where atoms of the clean one moved by up to 1.2 Å."}, "agreement": "The 2 functionals agree on the sign. They span 0.58 eV, or 10% of r²SCAN+rVV10's value.", "lower_product_from_another_start": {"about": "So in r²SCAN+rVV10 the whole adsorbate is at best metastable. The barrier to this wasn't calculated and may be high, and other products may lie lower.", "binding": "It is split into 3 × O (bonded to the surface's W). Within the adsorbate 2 O–O bonds opened.", "energy_from_the_same_zero_eV": {"r²SCAN+rVV10": -13.57, "rev-vdW-DF2": -12.51, "vdW-DF2": null}, "why_null": {"vdW-DF2": "The slab doesn't keep its form in that functional, where atoms of the clean one moved by up to 1.2 Å."}}, "log10_of_the_desorption_rate_per_s": {"about": "Only an estimate, which takes the binding energy for the barrier. Its prefactor of 1e16 per second is assumed, and could be off by two or three powers of ten. Each 0.1 eV of error in the energy is about another, and r²SCAN+rVV10 mostly binds too strongly, so the true rate is probably higher, and may lie outside the range. A reaction may come first.", "150 °C": {"r²SCAN+rVV10": -53, "range_over_the_functionals": [-53, -46]}, "300 °C": {"r²SCAN+rVV10": -35, "range_over_the_functionals": [-35, -30]}}, "in_r²SCAN+rVV10": {"geometry": {"about": "A bond here is a distance within 0.4 Å of the sum of two covalent radii, or 0.3 Å with H.", "binding": "2 of its O are each bonded to 2 W of the surface.", "bonds_to_the_surface": {"adsorbate O (which had bonds to 1 O) to surface W (which had 3 N among its neighbours)": {"ang": [2.12, 2.12], "bond_index_ICOBI": [0.45, 0.45]}, "adsorbate O (which had bonds to 1 O) to surface W (which had 2 N among its neighbours)": {"ang": [2.23, 2.24], "bond_index_ICOBI": [0.33, 0.33]}}, "height_of_its_lowest_O_over_the_outermost_N_and_W_ang": 1.43, "its_most_changed_bonds_free_and_adsorbed_ang": {"O–O": [[1.257, 1.45], [1.257, 1.447]]}, "largest_move_in_the_slab_but_for_H_ang": {"N": 0.25}, "shortest_distance_to_its_periodic_images_ang": 9.75}, "parts_of_the_energy_eV": {"straining_the_slab": 0.38, "straining_the_adsorbate": 1.41, "joining_the_two_in_those_shapes": -7.56}, "rVV10's_term_within_the_whole_eV": -0.28, "bader_charges_e": {"net_on_the_adsorbate's_atoms": -1.34, "at_its_closest_bonds_before_and_after": {"surface W (which had 3 N among its neighbours)": [1.0, 1.25], "adsorbate O (which had bonds to 1 O)": [-0.12, -0.65], "surface W (which had 2 N among its neighbours)": [0.65, 0.9]}}, "dipole_of_the_free_adsorbate_debye": 0.65, "work_function_clean_and_covered_eV": [3.88, 4.15], "d_band_centre_of_the_clean_site_from_the_fermi_level_eV": {"W": -0.34}, "vibrations": {"about": "Harmonic and unscaled. The slab is fixed. Modes against the surface are rough, and those under 100 cm⁻¹ aren't listed.", "free_per_cm": [1244, 1152, 749], "adsorbed_per_cm": [792, 554, 440, 370, 354, 305, 304, 212, 129], "change_of_zero_point_energy_on_adsorption_eV": 0.02}, "structure": {"about": "In Å, from the slab's nearest atom, with z along the outward normal.", "cell_ang": [[12.103, 0.0, 0.0], [0.0, 12.103, 0.0], [0.0, 0.0, 23.0]], "adsorbate": ["O 2.56 -1.58 1.52", "O 1.39 -1.53 2.35", "O 0.21 -1.47 1.51"], "nearest_atoms_of_the_slab": ["W 0.00 0.00 0.00", "W 2.77 -3.06 0.00", "W -0.15 -2.93 -0.14", "W 2.92 -0.12 -0.14", "N -1.72 -1.51 0.00", "N 4.49 -1.55 0.00", "N 1.43 1.53 0.29", "N 1.34 -4.59 0.29", "W 1.39 -1.53 -1.81", "N -0.14 -0.02 -2.03", "N 2.92 -3.04 -2.03"]}}, "as_the_other_functionals_relaxed_it": {"rev-vdW-DF2": {"lattice_longer_by_percent": 0.4, "bond_from_its_O_to_W_ang": 2.12}}, "orbital_levels_from_the_vacuum_eV": {"about": "An empty level within 1.2 eV of the vacuum is left out.", "r²SCAN+rVV10": {"free_adsorbate": {"highest_filled": -8.2, "lowest_empty": -6.0}}}, "runs_below": "They are those on the slab with its adsorbate, and any that ran out of memory. The references' had like inputs, and are left out with their warnings. The first steps were stopped after six on purpose, which the DFT code can call a failure.", "run_times": ["relaxations with a learned potential, and not DFT (99 atoms): 28 s on one shared H100.", "search for poses with the learned potential PET-MAD-S 1.6.0 and D3 (99 atoms): 887 s on 16 vCPUs (AMD EPYC).", "r²SCAN+rVV10 first steps from several poses in the DFT code, 4 runs (99 atoms): 489 to 1,050 s each on 8 vCPUs (AMD EPYC, Intel Xeon).", "r²SCAN+rVV10 relaxation (99 atoms): 242 s on 8 vCPUs (AMD EPYC).", "r²SCAN+rVV10 forces at displaced structures, for vibrations, in the DFT code (99 atoms): 2,770 s on 8 vCPUs (Intel Xeon).", "r²SCAN+rVV10 single point, 2 runs (99 atoms): 329 to 1,299 s each on 16 vCPUs (Intel Xeon).", "rev-vdW-DF2 relaxation, 2 runs (99 atoms): 147 to 572 s each on 8 vCPUs (AMD EPYC, Intel Xeon).", "rev-vdW-DF2 single point, 2 runs (99 atoms): 64 to 168 s each on 16 vCPUs (AMD EPYC, Intel Xeon).", "vdW-DF2 relaxation, 2 runs (99 atoms): 276 to 1,177 s each on 8 vCPUs (AMD EPYC).", "vdW-DF2 single point, 2 runs (99 atoms): 108 to 112 s each on 16 vCPUs (AMD EPYC)."]}